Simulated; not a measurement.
{"material": "amorphous SiO₂/largely crystalline HfO₂ with an oxide layer of 75% Nd and 25% Dy", "family": "dipole layers between amorphous silica and largely crystalline hafnia", "design": {"dopant": "Dy", "codopant": "Nd", "share": 75}, "added_cations_1e14_per_cm2": {"Dy": 1.81, "Nd": 5.44}, "method": "Learned potentials made this structure. NEP89 quenched the two films, and PET-MAD relaxed them, and then, with every mass set to 25 u, melted the middle of the stack at 5000 K, held it at 3200 K for 4.5 ps, cooled it to 1400 K in 9 ps and then to 100 K, and relaxed it. r²SCAN in our DFT code at 500 eV (PAW, Γ point, dipole correction) then relaxed it for up to 12 steps, towards 0.12 eV/Å. Atoms tagged 0 stayed where the potentials put them, and those tagged 2 moved as one body. The undoped stacks' and crystalline oxides' values were calculated beforehand in our DFT code, with the same PAW files. A threshold shift is the vacuum step of a blank, which is the same stack with a layer of HfO₂, less this stack's. The learned potential is poor for open 4f shells, so it melted Y in place of Dy, and only the DFT relaxation tells the two apart. There Dy is trivalent, with its 4f electrons held in the core, so their levels are left out of the gap. The learned potential is poor for open 4f shells, so it melted La in place of Nd, and only the DFT relaxation tells the two apart. There Nd is trivalent, with its 4f electrons held in the core, so their levels are left out of the gap.", "check_against_measurements": "This method missed its check: for six elements, differences between mean shifts were 0.32 V off, where 0.25 was allowed and predicting no change gives 0.44. That supports a large change's direction, and not its size. The other quantities are unchecked. Measured with Dy alone, in other stacks: about −0.25 V from a 1 nm cap, of which an unknown share reached the interface (Van Elshocht et al., Journal of Vacuum Science and Technology B 27, 209, 2009). No measured shift was compared for Nd.", "limits": "There is no silicon channel, gate metal or fixed charge, and the layer was put at the interface by hand. The potentials have no explicit long-range electrostatics. PET-MAD's energies favour large dipoles more than r²SCAN's do, so it probably exaggerates differences between layers. The slab's free faces can set its gap. The melt's height is fixed by an assumed volume for each oxide, which the added thickness mostly repeats.", "note": "This is one small glass. Its step scatters from glass to glass by 0.6 to 1.2 V, depending on the layer, so only the mean of many is a prediction. A state's shares are as our DFT code divides it among the atoms, and another division would give other shares.", "caution": "Some of these results are doubtful; see the notes after them.", "zero_of_the_shifts": "The blank only adds HfO₂ to HfO₂, which should shift nothing, yet its vacuum step lies 0.26 ± 0.05 V from that of the stack with no layer, for an unknown cause. So the zero of these shifts is unsure by about that much, and those from the blank were mostly more negative than the measured ones.", "threshold_shift_of_all_cells_V": {"mean": -0.584, "standard_error": 0.072, "cells": 128, "mean_from_the_stack_with_no_layer": -0.319}, "r2SCAN": {"vacuum_step_hafnia_less_silica_eV": -1.559, "slab_gap_eV": 4.264, "highest_filled_state_shares": {"O": 0.95, "Si": 0.01, "Hf": 0.02, "Dy": 0.0, "Nd": 0.02}, "lowest_empty_state_shares": {"O": 0.43, "Si": 0.0, "Hf": 0.57, "Dy": 0.0, "Nd": 0.01}, "threshold_shift_V": -0.034, "largest_force_left_eV_per_angstrom": 0.093, "dopants": {"Dy": {"effective_coordination_number": 5.33, "oxygen_bond_angstrom": 2.268, "share_of_its_oxygens_on_Si": 0.42, "share_of_its_oxygens_on_Hf": 0.58}, "Nd": {"effective_coordination_number": 5.68, "oxygen_bond_angstrom": 2.408, "share_of_its_oxygens_on_Si": 0.55, "share_of_its_oxygens_on_Hf": 0.62}}, "Si_O_Si_bridges": 40, "oxygens_on_one_Si": 16, "O_O_bonds": 0}, "structure_from_the_learned_potentials": {"cell_angstrom": [10.5, 10.5, 29.0], "elements": "O O O Si O Si O Si O O O Si Si O Si O Si O O Si O O O Si Si O O O Si Si O Si O Si O Si O Si O Si O O Si O Si O O O O Si O O O O O O O O O O Si O Si O Si O O O O O Si O O O O O Hf O Hf Hf Hf Hf O O O O Hf O O Hf O O Hf O O Hf O O Hf O O O Hf O O O O Hf O Hf Hf O O O Hf O Hf O Hf O Hf O O Hf O O O O O O O O O O Hf Hf O Hf O Hf O O Hf O O Dy O Nd Nd Dy O O O O Nd Nd Nd O O O Nd O O O", "tags": "00010110010111000001011011011100011010101001101101001010110000110101000111112111221121212222221222112111212122122211121211122221211211212212211211111111111111111111", "positions_angstrom": [[5.747, 2.725, 7.51], [1.735, 3.892, 5.541], [0.318, 4.396, 7.687], [6.28, 2.957, 9.03], [6.294, 5.914, 7.37], [4.82, 3.81, 11.642], [1.368, 3.689, 10.074], [0.259, 4.372, 6.06], [9.318, 0.576, 5.279], [2.041, 1.542, 15.786], [5.131, 6.697, 5.274], [9.177, 0.514, 11.221], [0.742, 4.87, 9.171], [0.846, 4.429, 12.695], [8.843, 1.992, 5.939], [10.344, 5.91, 5.657], [7.461, 5.685, 8.472], [9.013, 8.357, 5.919], [1.593, 8.544, 7.643], [6.363, 10.486, 10.435], [6.5, 4.325, 5.319], [5.591, 9.233, 9.678], [9.942, 10.047, 12.228], [5.953, 2.95, 5.92], [1.518, 7.764, 9.066], [4.533, 7.168, 13.704], [3.918, 0.04, 8.506], [9.96, 5.369, 10.035], [9.329, 6.849, 10.291], [4.179, 8.962, 8.878], [9.634, 3.344, 5.45], [9.035, 6.769, 6.121], [1.346, 0.962, 8.312], [1.692, 3.468, 11.673], [5.115, 2.493, 12.48], [6.416, 5.857, 5.74], [10.492, 7.904, 9.691], [2.049, 9.017, 6.161], [6.493, 1.439, 9.655], [10.226, 0.905, 8.342], [7.725, 6.637, 9.804], [4.352, 7.884, 7.612], [3.193, 3.701, 6.269], [1.748, 6.152, 8.99], [5.727, 6.038, 13.607], [0.735, 9.336, 5.303], [2.895, 8.391, 9.762], [5.537, 5.154, 12.225], [9.304, 1.963, 7.508], [8.53, 2.125, 13.72], [8.743, 6.346, 7.694], [9.842, 10.011, 7.616], [5.315, 5.068, 14.847], [4.4, 3.028, 5.356], [7.934, 10.038, 10.671], [3.531, 5.275, 6.75], [5.236, 3.671, 10.056], [3.217, 4.158, 11.826], [7.236, 1.981, 5.604], [2.794, 10.474, 6.268], [9.833, 9.723, 6.016], [7.792, 6.409, 5.166], [3.298, 2.502, 16.133], [8.604, 1.78, 12.109], [3.943, 6.858, 6.376], [9.87, 1.072, 9.894], [7.516, 4.09, 8.789], [9.187, 7.135, 11.862], [2.828, 7.73, 5.563], [3.059, 2.506, 7.391], [2.815, 0.906, 7.621], [7.114, 1.566, 14.379], [10.446, 7.31, 17.613], [3.75, 9.458, 17.444], [7.573, 8.728, 17.725], [9.478, 6.074, 15.568], [0.554, 5.591, 23.404], [5.814, 8.201, 20.164], [0.336, 7.784, 15.631], [7.532, 9.185, 19.56], [2.306, 8.255, 22.299], [7.553, 5.592, 23.404], [0.831, 9.564, 18.733], [5.848, 2.966, 20.17], [7.555, 6.844, 21.82], [4.305, 6.967, 18.45], [9.304, 8.255, 22.302], [0.895, 6.928, 13.934], [7.552, 4.12, 22.016], [5.801, 3.004, 22.306], [0.553, 9.37, 22.016], [9.302, 4.444, 23.831], [7.555, 0.339, 23.41], [7.552, 1.593, 21.828], [2.888, 4.076, 16.141], [0.554, 0.338, 23.41], [5.808, 9.692, 23.831], [2.304, 4.441, 23.834], [0.407, 3.856, 19.286], [2.256, 3.071, 20.197], [7.556, 9.372, 22.013], [4.304, 4.236, 18.57], [9.148, 5.666, 17.502], [0.811, 1.696, 18.496], [5.799, 1.636, 23.782], [9.752, 5.606, 19.521], [2.302, 6.884, 23.772], [0.505, 7.332, 19.544], [5.804, 6.886, 23.774], [4.052, 5.591, 23.402], [7.478, 1.866, 19.486], [4.05, 4.118, 22.014], [9.302, 9.69, 23.834], [9.305, 1.634, 23.782], [2.093, 0.213, 17.475], [10.162, 4.008, 17.492], [5.212, 0.862, 13.687], [2.301, 1.631, 23.785], [0.262, 0.529, 19.914], [5.801, 4.446, 23.828], [4.003, 8.9, 19.361], [3.092, 0.31, 19.551], [7.228, 5.18, 17.753], [2.302, 3.001, 22.309], [0.553, 6.843, 21.819], [4.054, 6.844, 21.819], [2.306, 9.689, 23.829], [1.682, 5.571, 18.963], [9.306, 6.884, 23.776], [6.069, 9.704, 14.834], [2.352, 8.095, 20.183], [0.553, 1.591, 21.827], [2.607, 6.838, 16.057], [8.843, 0.303, 19.546], [9.302, 3.003, 22.308], [3.106, 5.594, 17.627], [4.051, 1.592, 21.827], [5.806, 8.255, 22.3], [9.312, 8.905, 14.937], [4.056, 0.338, 23.409], [4.058, 9.371, 22.016], [6.227, 0.283, 19.484], [3.943, 2.244, 19.572], [0.554, 4.118, 22.017], [9.311, 8.273, 20.217], [4.03, 8.697, 15.307], [3.596, 1.86, 17.623], [1.138, 0.41, 13.776], [7.862, 8.755, 13.012], [9.541, 5.563, 13.432], [5.876, 10.433, 11.98], [7.234, 6.605, 13.65], [3.537, 10.323, 13.978], [7.433, 2.004, 17.528], [5.878, 5.611, 19.59], [2.697, 5.494, 14.062], [6.689, 3.591, 15.877], [8.427, 3.712, 14.014], [1.503, 9.459, 15.904], [9.616, 1.339, 14.609], [7.943, 10.421, 16.195], [4.646, 2.227, 15.281], [9.343, 2.822, 20.165], [1.671, 1.962, 12.171]]}, "structure_after_r2SCAN": {"cell_angstrom": [10.5, 10.5, 29.0], "elements": "O O O Si O Si O Si O O O Si Si O Si O Si O O Si O O O Si Si O O O Si Si O Si O Si O Si O Si O Si O O Si O Si O O O O Si O O O O O O O O O O Si O Si O Si O O O O O Si O O O O O Hf O Hf Hf Hf Hf O O O O Hf O O Hf O O Hf O O Hf O O Hf O O O Hf O O O O Hf O Hf Hf O O O Hf O Hf O Hf O Hf O O Hf O O O O O O O O O O Hf Hf O Hf O Hf O O Hf O O Dy O Nd Nd Dy O O O O Nd Nd Nd O O O Nd O O O", "tags": "00010110010111000001011011011100011010101001101101001010110000110101000111112111221121212222221222112111212122122211121211122221211211212212211211111111111111111111", "positions_angstrom": [[5.747, 2.725, 7.51], [1.735, 3.892, 5.541], [0.318, 4.396, 7.687], [6.288, 2.958, 9.013], [6.294, 5.914, 7.37], [4.821, 3.766, 11.547], [1.371, 3.686, 10.028], [0.259, 4.372, 6.06], [9.318, 0.576, 5.279], [2.051, 1.531, 15.503], [5.131, 6.697, 5.274], [9.179, 0.512, 11.164], [0.741, 4.886, 9.162], [0.859, 4.393, 12.624], [8.843, 1.992, 5.939], [10.344, 5.91, 5.657], [7.461, 5.685, 8.472], [9.013, 8.357, 5.919], [1.593, 8.544, 7.643], [6.419, 10.462, 10.348], [6.5, 4.325, 5.319], [5.631, 9.226, 9.595], [9.95, 10.046, 12.157], [5.953, 2.95, 5.92], [1.53, 7.772, 9.064], [4.462, 7.136, 13.395], [3.918, 0.04, 8.506], [9.968, 5.399, 10.04], [9.324, 6.888, 10.241], [4.186, 8.964, 8.864], [9.634, 3.344, 5.45], [9.035, 6.769, 6.121], [1.346, 0.962, 8.312], [1.702, 3.431, 11.612], [5.136, 2.384, 12.251], [6.416, 5.857, 5.74], [10.499, 7.926, 9.655], [2.049, 9.017, 6.161], [6.522, 1.444, 9.628], [10.226, 0.905, 8.342], [7.715, 6.649, 9.785], [4.352, 7.884, 7.612], [3.193, 3.701, 6.269], [1.754, 6.162, 8.988], [5.696, 6.054, 13.485], [0.735, 9.336, 5.303], [2.905, 8.398, 9.762], [5.592, 5.038, 12.188], [9.304, 1.963, 7.508], [8.521, 2.132, 13.636], [8.743, 6.346, 7.694], [9.842, 10.011, 7.616], [5.268, 5.214, 14.82], [4.4, 3.028, 5.356], [7.992, 10.01, 10.546], [3.531, 5.275, 6.75], [5.194, 3.693, 9.956], [3.229, 4.123, 11.79], [7.236, 1.981, 5.604], [2.794, 10.474, 6.268], [9.833, 9.723, 6.016], [7.792, 6.409, 5.166], [3.279, 2.523, 15.83], [8.566, 1.769, 12.031], [3.943, 6.858, 6.376], [9.89, 1.127, 9.881], [7.516, 4.09, 8.789], [9.175, 7.191, 11.8], [2.828, 7.73, 5.563], [3.059, 2.506, 7.391], [2.815, 0.906, 7.621], [7.095, 1.593, 14.278], [10.553, 7.272, 17.344], [3.874, 9.441, 17.123], [7.7, 8.685, 17.41], [9.49, 6.101, 15.337], [0.748, 5.551, 23.059], [6.006, 8.126, 19.83], [0.327, 7.806, 15.379], [7.712, 9.138, 19.227], [2.499, 8.216, 21.954], [7.747, 5.552, 23.059], [0.99, 9.542, 18.432], [6.019, 2.979, 19.834], [7.749, 6.804, 21.476], [4.472, 6.958, 18.106], [9.498, 8.215, 21.957], [0.884, 6.935, 13.703], [7.746, 4.08, 21.671], [5.995, 2.964, 21.961], [0.747, 9.33, 21.672], [9.496, 4.404, 23.486], [7.749, 0.3, 23.065], [7.746, 1.553, 21.484], [2.829, 4.079, 15.815], [0.748, 0.299, 23.066], [6.002, 9.652, 23.487], [2.498, 4.402, 23.489], [0.602, 3.819, 18.967], [2.469, 3.059, 19.859], [7.75, 9.333, 21.668], [4.503, 4.186, 18.129], [9.277, 5.607, 17.254], [0.973, 1.659, 18.23], [5.992, 1.596, 23.438], [9.951, 5.553, 19.246], [2.496, 6.844, 23.427], [0.706, 7.286, 19.226], [5.997, 6.847, 23.429], [4.246, 5.552, 23.057], [7.622, 1.84, 19.157], [4.244, 4.078, 21.669], [9.496, 9.651, 23.49], [9.499, 1.594, 23.438], [2.213, 0.177, 17.178], [10.335, 3.981, 17.19], [5.219, 0.833, 13.526], [2.495, 1.592, 23.44], [0.362, 0.484, 19.6], [5.995, 4.406, 23.483], [4.208, 8.898, 19.03], [3.287, 0.284, 19.217], [7.362, 5.101, 17.526], [2.495, 2.961, 21.964], [0.747, 6.803, 21.474], [4.248, 6.804, 21.474], [2.5, 9.65, 23.484], [1.882, 5.544, 18.626], [9.5, 6.845, 23.431], [6.105, 9.682, 14.629], [2.555, 8.081, 19.843], [0.747, 1.552, 21.482], [2.672, 6.851, 15.783], [8.975, 0.278, 19.092], [9.496, 2.964, 21.963], [3.281, 5.587, 17.265], [4.244, 1.553, 21.482], [6.0, 8.216, 21.955], [9.311, 8.947, 14.742], [4.25, 0.299, 23.065], [4.252, 9.332, 21.671], [6.366, 0.239, 19.187], [4.122, 2.2, 19.222], [0.748, 4.079, 21.672], [9.507, 8.269, 19.885], [4.017, 8.652, 15.022], [3.633, 1.867, 17.299], [1.131, 0.374, 13.622], [7.836, 8.761, 12.895], [9.54, 5.55, 13.257], [5.98, 10.342, 11.902], [7.184, 6.656, 13.507], [3.537, 10.318, 13.746], [7.468, 1.994, 17.223], [5.956, 5.584, 19.255], [2.67, 5.534, 13.837], [6.637, 3.6, 15.68], [8.402, 3.721, 13.933], [1.587, 9.428, 15.608], [9.609, 1.317, 14.494], [7.928, 10.452, 15.948], [4.647, 2.299, 14.997], [9.517, 2.76, 19.83], [1.669, 1.92, 12.07]]}, "notes_on_the_results": {"known_limit": "Where our DFT code holds a lanthanide's 4f shell in the core, it uses pslibrary's PAW files with an added f projector. That projector was set by agreement with VASP, so a repeat in VASP isn't wholly independent. "}, "run_times": ["melt and quench of 2 cells with the learned potential PET-MAD, 64 runs (164 atoms): 2,217 to 6,336 s each on 4 vCPUs (AMD EPYC, Intel Xeon).", "r²SCAN relaxation in our DFT code, 128 runs (164 atoms): 153 to 1,060 s each on 16 vCPUs (AMD EPYC, Intel Xeon).", "HSE06 single point in our DFT code, 4 runs (164 atoms): 430 to 1,171 s each on 16 vCPUs (AMD EPYC, Intel Xeon)."]}